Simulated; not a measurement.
{"formula": "LaSc0.25Rh0.75O3", "space_group": "Pnma", "property": "random alloy", "of": {"alloy": "LaSc1-xRhxO3", "x": 0.75}, "method": {"name": "r²SCAN on a special quasirandom cell of 120 atoms, at 0 K and without the entropy of mixing; the gap is HSE06's without spin–orbit coupling, self-consistent on one k-point, plus what a dense mesh adds in the end members, and with degenerate band edges averaged", "program": "The DFT code, and icet 4.0 for the arrangement", "known_error": "In our tests on 13 compounds of Ru, Rh or Os without moments, to which it gave under 2.3 eV, HSE06's gap was always wider than the measured one, by 0.35 eV on average; in 15 alloys, mostly of tetrahedral semiconductors, its bowing was 0.2 eV off on average."}, "notes": ["A point with no name holds a band edge of an end member, and in the alloy may lie on a valley's slope.", "In our tests two codes' mixing energies differed by up to 1.3 meV per atom, which here would be 0.03 eV in the interaction parameter.", "The distances are means over each shared site's 6 nearest atoms.", "Coordinates of k are in the reciprocal axes of the conventional cell."], "values": {"band_gap_eV": 2.42, "band_gap_with_spin_orbit_eV": 2.41, "gap_type": "direct", "valence_top_at": "Γ", "conduction_bottom_at": "Γ", "gaps_to_the_conduction_edge_at_other_points_eV": {"near k = (0.38, 0, 0.35)": 2.49, "zone-boundary point k = (0.5, 0, 0.5)": 2.55, "near k = (0.05, 0.04, 0.25)": 2.74}, "bowing_at_this_x_eV": 3.42, "end_members_gaps_in_this_structure_eV": {"LaScO3": 5.85, "LaRhO3": 2.13}, "mixing_energy_meV_per_atom": -3.0, "interaction_parameter_eV_per_shared_site": -0.081, "formation_energy_eV_per_atom": -2.753, "density_g_per_cm3": 7.2, "volume_Å3_per_atom": 12.69, "volume_above_vegards_law_percent": -0.3, "mean_nearest_neighbour_distances_Å": {"Sc–O": 2.08, "Rh–O": 2.06}}, "structure": {"cell": {"a": 5.731, "b": 7.945, "c": 5.575}, "sites": [["La", "4c", 0.0541, 0.25, 0.4873], [{"Sc": 0.25, "Rh": 0.75}, "4a", 0, 0, 0], ["O", "4c", 0.4755, 0.25, 0.593], ["O", "8d", 0.2035, 0.5485, 0.7007]], "relaxed_in": "r²SCAN", "starting_structure": "one between the relaxed LaScO3 and LaRhO3, both begun in the structure of LaScO3, which is a measured one from the Crystallography Open Database"}, "ground_state": {"method": "r²SCAN", "program": "dft", "energy_above_hull_meV_per_atom": 2}, "notes_on_the_results": {"notes": ["Among measured and predicted phases the hull is of LaRhO3 (Pnma) and La2ScRhO6 (P2_1/c), and lies 5 meV per atom below the end members in this structure, from which the mixing energy is taken.", "The structure is the supercell's average, in LaScO3's symmetry, and the atoms lie up to 0.09 Å from its sites. A learned potential took the relaxation's first steps, and DFT finished it.", "The formation energy is relative to double hcp La, fcc Rh, hcp Sc (ferromagnetic in r²SCAN, unlike the real metal; the moments lower that metal by about 40 meV per Sc atom) and O₂ molecules."]}, "run_times": {"this_property": ["r²SCAN single point, 2 runs (20 atoms): 14 s (36 k-points, spin-polarised) and 15 s (150 k-points) on 4 vCPUs (AMD EPYC).", "r²SCAN relaxation (20 atoms, 36 k-points, 5 steps): 15 s on 4 vCPUs (AMD EPYC).", "r²SCAN single point with band energies (20 atoms, 36 k-points, bands at 72 k-points): 9 s on 16 vCPUs (AMD EPYC).", "r²SCAN single point with band energies, 2 runs (20 atoms, 36 k-points): 11 s (bands at 15 k-points) and 14 s (bands at 19 k-points) on 4 vCPUs (AMD EPYC).", "The learned potential PET-MAD, first guess at the structure, which DFT may not use (20 atoms): 14 s on 4 vCPUs (AMD EPYC).", "r²SCAN single point, 5 runs (20 atoms): from 16 s (48 k-points) to 48 s (192 k-points) on 4 vCPUs, summing to 2.5 min.", "r²SCAN relaxation, 2 runs (5 steps): 11 s (20 atoms, 72 k-points) and 2.9 min (120 atoms, 2×2×2 k-mesh) on 16 vCPUs (Intel Xeon).", "r²SCAN single point with band energies, 2 runs: 24 s (20 atoms, 96 k-points, bands at 116 k-points) and 77 s (120 atoms, 1 k-point, bands at 8 k-points) on 16 vCPUs (Intel Xeon).", "r²SCAN single point with band energies, 3 runs (20 atoms, bands at 5 k-points): from 11 s (6 k-points) to 25 s (96 k-points) on 4 vCPUs (Intel Xeon), summing to 48 s.", "The learned potential PET-MAD, relaxations of the shaken end members, with the choice of their supercell (120 atoms): 42 s on 4 vCPUs (Intel Xeon).", "HSE06 single point with band energies, 4 runs (20 atoms, bands at 5 k-points): from 39 s (24 k-points) to 61 s (6 k-points) on 16 vCPUs (Intel Xeon), summing to 3.3 min.", "icet and the learned potential PET-MAD, search for a special quasirandom structure, and its relaxation to start DFT from (120 atoms): 85 s on 4 vCPUs (AMD EPYC).", "r²SCAN+SOC single point with band energies, 2 runs (20 atoms, 6 k-points, bands at 5 k-points): 35 to 39 s each on 4 vCPUs (Intel Xeon).", "HSE06 single point with unfolded bands (120 atoms, 1 k-point, bands at 4 k-points): 97 min on 16 vCPUs (Intel Xeon).", "Together these used 29 vCPU-hours.", "Its runs, timed or not, include those on its pure end members."]}}